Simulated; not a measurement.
{"film": "amorphous In–Ga–Zn oxide (In:Ga:Zn = 1:3:6)", "defect": "two H in an oxygen vacancy", "method": "Plane-wave PAW DFT in VASP 6.6.1, with the potentials In_d, Ga_d_GW, Zn, O and H, at 450 eV, in a periodic amorphous cell of about 72 metal atoms, made self-consistent at the one k-point (¼, ¼, ¼). Each run begins with a rough one in PBEsol, which in a charged cell gives a BRMIX warning, as it starts from neutral atoms. Every run is a single point at a structure that r²SCAN relaxed in our DFT code, in a cell that a learned potential had quenched. A defect's structure is a minimum from a search about one site. It needn't be the lowest there, nor its charge the stable one. The cell has one defect for about 100 O, and a uniform background cancels any charge. Its O are matched to the perfect film's by the least movement, which also names any vacant site, and a distance from the defect is from the nearest of that site and its H. r²SCAN and LAK are meta-GGAs, and HSE06 is a screened hybrid. A quadrupole coupling, as NMR sees it, is C_Q = eQV_zz/h, where V_zz is the largest principal value in size of the electric field gradient at the nucleus, with the atoms at rest and no spin. η is that tensor's asymmetry, from 0 to 1, and near 1 the sign of C_Q means little. Q is 2.85783 for ²H, −25.58 for ¹⁷O, 772 for ¹¹⁵In, 107 for ⁷¹Ga and 122 for ⁶⁷Zn, in mb (Pyykkö, Mol. Phys. 116, 1328, 2018), the last good to 8%. The cores are frozen, so their polarisation is left out. The atoms described are any H, any hydroxyl's O, the nearest metal to any H on metal and, where electrons are trapped, the nearby metal or pair of metals whose spheres gain most s electrons in r²SCAN. Beside an H, those must also match the metals that hold the electrons in our DFT code. If that leaves no O or no metal, the most changed one is added, which is that within 4 Å whose 1s level the defect moves most, up or down. In, Ga and Zn count as bonded to O within 2.65, 2.35 and 2.5 Å, and to H within 2.45, 2.2 and 2.25, and H to O within 1.3.", "film's_making": "The film is modelled by 8 cubic, periodic and stoichiometric cells of 154 atoms, with no surface and no hydrogen of their own. A learned potential cooled each from a melt, at 10 K/ps from 1,900 to 700 K, at no pressure. r²SCAN relaxed the cells to zero pressure, though a cube keeps a shear stress of about 1 GPa, and aged them: it put a vacancy (neutral, and +2) or a proton at each O, or a hydride beside each metal atom, relaxed, undid that and relaxed again, and kept any form that was over 0.04 eV lower with no O–O or metal–metal bond. A wider search can still find lower ones. A sputtered or ALD film isn't made so, and its structure may differ.", "known_errors": "Against PySCF's r²SCAN with all electrons in 11 small molecules, the gradients at In, Ga and Zn were on average 10 to 12% too small with the usual potentials, and 2 to 4% with semicore ones, which free the next s and p shells. With either they were about 4% too small at O, and 3% too large at H. In four cells of amorphous InGaZnO₄, semicore potentials raised In's by 10%, Ga's by 9% and Zn's by 4%. No value here is corrected for that. In five defects' cells with the usual potentials, a cutoff of 600 eV or four k-points moved an element's in r²SCAN by under 1% on average. No larger cell was tried, and no second code has repeated a film.", "lab_check": "Against seven measured couplings of Zn, Ga and O in crystalline oxides and hydroxides, r²SCAN's median miss was 20%, which misses our bar of 15%, LAK's 20% and HSE06's 18%. r²SCAN's were 20 to 26% too small at three Ga, 43% at the one Zn, and up to 17% too large at three O. With semicore potentials, which we tried afterwards, its median miss was 18%. We found none at In or H, or in a film.", "series": "Quadrupole couplings: pairs of H in oxygen vacancies in amorphous In–Ga–Zn oxide (In:Ga:Zn = 1:3:6)", "cell": {"name": "cell 5, site 106", "atoms_with_no_defect": "In7 Ga21 Zn42 O84", "side_Å": 12.36, "film's_density_g/cm³": 5.44}, "charge": "+2", "hydrogen_is": "one H on metal and a hydroxyl", "metals_about_the_vacant_site_in_the_perfect_film": "GaZn3", "atoms_within_4_Å_of_the_defect_or_described_below,_by_their_numbers_in_this_cell,_xyz_in_Å": "the vacant site: -0.22 0.57 0.83; H 153: 0.00 0.00 0.00; H 154: -2.15 1.21 1.98; O 114: -1.45 1.66 1.46; Ga 24: -1.22 1.01 -0.33; Zn 28: -0.34 -1.55 0.68; O 111: -2.62 0.24 3.51; Zn 29: 0.16 1.21 2.75; O 110: 1.68 1.73 1.69; Zn 51: -1.45 3.64 2.14; O 138: -3.91 3.11 2.17; Zn 67: 1.18 2.59 -0.03; O 92: -0.21 -1.38 2.56; O 118: -0.28 2.25 -1.36; O 86: 2.67 -0.28 -0.56; O 93: -1.56 -2.14 -0.78; Ga 8: -3.99 -0.86 2.82; O 147: -2.77 0.24 -0.86; O 103: 0.94 -2.79 -0.16; O 129: -0.35 2.98 3.61; Ga 11: -1.11 -0.78 4.06; O 117: -0.08 -0.48 -3.08; Zn 58: -3.05 1.36 5.03; Ga 14: -4.11 3.19 0.37; O 133: -3.33 -1.80 1.42; Ga 17: 2.38 -2.04 -0.98; Ga 7: -1.11 -1.87 -2.60; In 3: 3.16 0.28 1.42; Zn 37: -5.35 2.14 3.03; O 87: -5.50 0.18 2.36; Zn 40: 0.06 1.45 -3.22; O 79: 0.36 4.06 1.03; O 94: -2.91 2.99 -1.01; O 126: 0.19 0.48 4.58; Zn 30: -3.43 -1.55 -0.50; O 137: -5.14 1.79 -0.40", "nuclei": [{"nucleus": "²H of atom 153", "is": "an H on metal", "neighbours_(and_how_many_O_each_metal_has)": "Ga at 1.62 Å (3 O), Zn at 1.72 Å (3 O); nearest O at 2.64 and 2.65 Å", "C_Q_MHz": {"r²SCAN": 0.071, "LAK": 0.073, "HSE06": 0.073}, "η": {"r²SCAN": 0.37, "LAK": 0.37, "HSE06": 0.38}}, {"nucleus": "²H of atom 154", "is": "a hydroxyl's H", "neighbours_(and_how_many_O_each_metal_has)": "nearest O at 0.984 and 1.87 Å; its O has Ga at 1.92 Å (3 O), Zn at 2.09 Å (4 O), Zn at 2.11 Å (4 O)", "C_Q_MHz": {"r²SCAN": 0.241, "LAK": 0.24, "HSE06": 0.243}, "η": {"r²SCAN": 0.05, "LAK": 0.05, "HSE06": 0.05}}, {"nucleus": "¹⁷O of atom 114", "is": "a hydroxyl's O", "neighbours_(and_how_many_O_each_metal_has)": "Ga at 1.92 Å (3 O), Zn at 2.09 Å (4 O), Zn at 2.11 Å (4 O); H at 0.984 Å", "from_the_defect_Å": 0.98, "in_the_perfect_film": "Ga at 1.85 Å (4 O), Ga at 1.89 Å (5 O), Zn at 1.93 Å (4 O)", "moved_from_there_Å": 1.38, "in_the_perfect_film_in_r²SCAN": {"C_Q_MHz": 4.39, "η": 0.41}, "C_Q_MHz": {"r²SCAN": -5.09, "LAK": -5.32, "HSE06": -5.15}, "η": {"r²SCAN": 0.5, "LAK": 0.45, "HSE06": 0.52}}, {"nucleus": "⁷¹Ga of atom 24", "is": "the nearest metal to an H on metal", "neighbours": "O at 1.80, 1.86 and 1.92 Å; H at 1.62 Å; nearest metal Zn at 2.89 Å", "from_the_defect_Å": 1.6, "in_the_perfect_film": "O at 1.83, 1.83, 1.85 and 1.91 Å; nearest metal Zn at 2.87 Å", "moved_from_there_Å": 0.56, "in_the_perfect_film_in_r²SCAN": {"C_Q_MHz": 11.1, "η": 0.63}, "C_Q_MHz": {"r²SCAN": -17.7, "LAK": -17.8, "HSE06": -18.4}, "η": {"r²SCAN": 0.81, "LAK": 0.83, "HSE06": 0.82}}], "other_atoms_within_4_Å": {"columns": "the atom (and its neighbours), its distance from the defect in Å, C_Q in MHz in the perfect film in r²SCAN, the same here in r²SCAN, LAK and HSE06, and η here in r²SCAN", "rows": ["Zn 28 (3 O and 1 H, was 4 O) 1.72 26.3 -23.9 -24.0 -24.8 0.77", "O 111 (Ga2Zn) 1.87 4.83 3.69 3.51 3.78 0.48", "Zn 29 (4 O) 2.06 -21.2 -19.7 -20.1 -20.5 0.81", "O 110 (In2Zn2) 2.38 -3.13 1.79 1.63 1.90 0.57", "Zn 51 (4 O) 2.53 22.2 -28.0 -28.5 -29.2 0.27", "O 138 (InGaZn, was InGa2Zn) 2.60 1.92 2.86 2.68 2.91 0.67", "Zn 67 (4 O, was 5 O) 2.60 12.2 14.8 15.3 15.1 0.35", "O 92 (GaZn2) 2.62 4.91 -4.82 -4.62 -5.00 0.87", "O 118 (GaZn3) 2.64 -1.94 2.77 2.68 2.84 0.91", "O 86 (InGaZn) 2.74 4.95 5.07 4.77 5.22 0.37", "O 93 (InGaZn2) 2.76 -3.12 -3.16 -3.12 -3.19 0.14", "Ga 8 (4 O) 2.90 -10.3 -11.9 -11.9 -12.5 0.58", "O 147 (Ga2Zn) 2.91 4.74 4.77 4.45 4.98 0.81", "O 103 (InGaZn2) 2.95 3.28 3.10 2.90 3.24 0.69", "O 129 (InZn3) 3.01 -1.81 2.25 2.11 2.32 0.71", "Ga 11 (4 O) 3.06 -15.9 -18.6 -18.6 -19.4 0.33", "O 117 (GaZn2) 3.11 5.27 5.44 5.06 5.62 0.90", "Zn 58 (4 O) 3.19 36.1 30.4 31.0 31.2 0.66", "Ga 14 (4 O, was 5 O) 3.22 -13.3 25.9 25.9 26.8 0.70", "O 133 (GaZn2) 3.29 5.42 5.09 4.77 5.24 0.38", "Ga 17 (4 O) 3.29 14.1 -12.8 -12.8 -13.5 0.94", "Ga 7 (4 O) 3.39 -20.4 -19.2 -19.3 -20.2 0.88", "In 3 (5 O) 3.44 -150 148 146 159 0.89", "Zn 37 (4 O) 3.49 17.8 13.8 13.9 14.1 0.45", "O 87 (Ga2Zn2) 3.52 2.57 -2.31 -2.17 -2.47 0.84", "Zn 40 (4 O) 3.53 13.6 12.0 12.4 12.5 0.95", "O 79 (InZn3) 3.54 -2.19 -2.56 -2.43 -2.66 0.30", "O 94 (Ga2Zn) 3.56 4.54 4.55 4.30 4.70 0.12", "O 126 (GaZn3) 3.57 -1.85 -2.08 -1.98 -2.18 0.37", "Zn 30 (4 O) 3.79 13.1 13.8 14.2 14.2 0.57", "O 137 (Ga3) 3.87 3.71 4.19 3.99 4.33 0.50"]}, "run_times": ["r²SCAN ground state, with core levels and field gradients, in VASP, 2 runs (154 to 155 atoms): 393 to 549 s each on 16 vCPUs (AMD EPYC, Intel Xeon).", "LAK ground state, with core levels and field gradients, in VASP (155 atoms): 453 s on 16 vCPUs (Intel Xeon).", "HSE06 ground state, with core levels and field gradients, in VASP (155 atoms): 2,989 s on 16 vCPUs (Intel Xeon)."]}